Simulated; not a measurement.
{"formula": "Rb3Mg2PuCl9", "space_group": "P-3m1", "property": "refractive index and optical absorption", "method": {"name": "r²SCAN+rVV10 by independent particles, moved to HSE06's gap, without excitons, local fields, phonons or spin–orbit coupling", "program": "dft", "known_error": "In our test on PbTe, whose gap spin–orbit coupling nearly closes, this method falsely made it a solar cell of 28% efficiency."}, "notes": ["Spin–orbit coupling, which is left out, splits a partly filled f shell, and may change the gap and this spectrum markedly.", "The onsets share the error of HSE06's gap. We have no test on such magnets, and in our tests on four magnetic dioxides of actinides HSE06 missed the measured gap by 0.3 eV on average.", "The remaining notes are on the crystal's structure and ground state.", "A partly filled 5f shell has several states in r²SCAN, and a calculation can end in one that is up to 0.1 eV per atom above the lowest, with another gap and another ranking of the magnetic orders. In our tests, r²SCAN put plutonium's dihalides, Pu₂Cl₅ and Pu₂Br₅ 50 to 150 meV per atom below mixtures of the metal and the trihalide. That is doubtful, since a study of the phase diagram of Pu and PuCl₃ found no lower chloride (Los Alamos report LADC-5728).", "r²SCAN puts the filled 5f levels of plutonium too high and the empty ones too low, so the real gap may be much wider than r²SCAN's, as it was by 1.5 to 2 eV in our tests of three dioxides.", "With spin–orbit coupling a gap in r²SCAN+rVV10 is usually too narrow, so it needn't be nearer the real one than the gap without.", "r²SCAN+rVV10 can choose the wrong magnetic order, or give one to a crystal that really has none."], "caution": "Some of these results are doubtful; see the notes after them.", "values": {"refractive_index_at_long_wavelengths": 1.75, "electronic_permittivity": 3.05, "refractive_index_at_589_nm": 1.92, "refractive_index_at_589_nm_by_polarisation": {"across c": 1.94, "along c": 1.87}, "birefringence_at_long_wavelengths": 0.006, "birefringence_at_589_nm": 0.082, "abbe_number": null, "onset_of_direct_absorption_at_1_per_μm_eV": 1.76, "onset_above_band_gap_eV": 0.36, "onset_of_direct_absorption_at_10_per_μm_eV": 7.46, "direct_absorption_at_589_nm_per_μm": 1.6, "efficiency_of_an_ideal_solar_cell_0.5_μm_thick_by_direct_absorption_percent": 21.1}, "structure": {"cell": {"a": 7.263, "c": 9.049}, "sites": [["Rb", "1a", 0, 0, 0], ["Rb", "2d", "1/3", "2/3", 0.3202], ["Mg", "2d", "1/3", "2/3", 0.8471], ["Pu", "1b", 0, 0, 0.5], ["Cl", "3e", 0.5, 0, 0], ["Cl", "6i", 0.1755, 0.8245, 0.6858]], "relaxed_in": "r²SCAN+rVV10", "starting_structure": "a calculated one from the Alexandria database"}, "ground_state": {"method": "r²SCAN+rVV10", "program": "dft", "energy_above_hull_meV_per_atom": 46, "magnetic_order": "ferromagnetic", "kind_of_order_is_decided_in_this_method": false}, "notes_on_the_results": {"notes": ["Spin–orbit coupling takes much of r²SCAN+rVV10's gap, so this spectrum, which lacks it, may be far from the real one.", "Every transition is moved up by 1.10 eV, which makes the least direct gap 1.41 eV, as in HSE06. That is also its band gap.", "The transition across r²SCAN+rVV10's least direct gap, at Γ, is weak: its Kane energy 2|p|²/m is 0.01 eV, as a mean over polarisations (0.02 across c and 0.00 along c). No transition at that point up to 3.0 eV higher has a mean Kane energy of 1 eV.", "Direct absorption that is under 1 per μm, but can still matter in a thick piece, begins at the least direct gap of 1.41 eV.", "The polarisations' onsets lie close together: their spread, from where one reaches 1 per μm to where all do, is 0.04 eV.", "Up to 8 eV, the mean ε₂, smoothed by 0.1 eV, has peaks of 0.94 at 2.3 eV and 0.85 at 2.9 eV.", "Light of 589 nm lies above the direct gap, so the index there is the real part of a complex one, which we haven't tested and which can change fast with the wavelength. The mean index doesn't rise from 656 nm to 486, where it is 1.75 and 1.70, so it has no Abbe number.", "Sunlight (AM1.5G) offers 32.6 mA/cm² above the band gap of 1.41 eV, of which a film 500 nm thick on a mirror, with no reflection at its front, absorbs 20.9. With only the radiative loss of a perfect absorber with that gap, a film's efficiency would be 21.1%. That is as uncertain as the absorption near the edge.", "The shift exceeds the gap that it corrects, so the strength of the absorption near the edge is uncertain. Where that absorption is strong, the index is uncertain too, even at long wavelengths. In a magnet one shift for all transitions is crude, and those within an ion's own shell, which colour many such crystals, are missing. Its magnetic order, with its orbitals, has less symmetry than the given structure, and so adds to any difference between polarisations. Domains, or warmth, would average that part out. With Pu, spin–orbit coupling could lower the edge by anything from almost nothing to about 1.2 eV, and no value from this spectrum is corrected for that. If p, d or f levels of Pu form a band edge, spin–orbit coupling mixes them, which can brighten a weak or forbidden transition, though not one that parity forbids. r²SCAN+rVV10 misplaces the f levels of Pu, so the transitions from or to them are unreliable.", "The order of its spins splits polarisations that the given structure makes alike, so the spread of the onsets is unsure, and the birefringence may owe something to that order.", "The remaining notes are on the crystal's structure and ground state.", "The ground state's moments on plutonium are the spins alone, without the orbital moments that spin–orbit coupling brings. The real moments on plutonium, and their order, may be quite different, or they may vanish.", "The magnetic order is undecided, since the lowest states are too close to rank with confidence.", "The gap depends on the order: in r²SCAN+rVV10 and on the same k-points, another state, with opposed spins and no net moment, has a gap that is 0.08 eV wider.", "A distortion to a lower symmetry shifts atoms by up to 0.01 Å, which is averaged out in the structure that is given."]}, "run_times": {"this_property": ["HSE06 single point with band energies, 2 runs (15 atoms, 18 k-points, bands at 5 k-points, spin-polarised): 6.9 to 7.9 min each on 16 vCPUs (Intel Xeon).", "PBEsol+U single point, 2 runs (15 atoms, 9 k-points, spin-polarised): 15 to 16 s each on 4 vCPUs (Intel Xeon).", "PBEsol+U search for the lowest filling of the orbitals (15 atoms, 9 k-points, spin-polarised, light settings): 14 s on 4 vCPUs (Intel Xeon).", "r²SCAN+rVV10 single point with independent-particle optics, 2 runs (15 atoms, 84 k-points, spin-polarised): 2.1 min (1 k-point for the optics, 32 empty bands) and 12 min (86 empty bands, k·p interpolation between the k-points) on 16 vCPUs (Intel Xeon).", "Together these used 7.7 vCPU-hours."]}}